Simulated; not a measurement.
{"formula": "Fe7C3", "space_group": "Pnma", "property": "relaxed structure and ground state", "method": {"name": "AM05", "program": "VASP 6.6.1", "in_general": "The crystal is relaxed with density functional theory in VASP, a plane-wave PAW code, using AM05, a GGA functional, with spin. DFT starts from a learned potential's guess (PET-MAD or PET-OMat) where that lies near the starting structure, and from the starting structure too where the guess goes far. A few collinear magnetic orders are tried wherever a moment survives, and the relaxation keeps the starting symmetry unless such an order lowers it. All this is at 0 K, for perfectly ordered crystals, without zero-point energy, spin–orbit coupling, a Hubbard U or long-range dispersion forces. VASP gives the energies, forces and stresses, and our own optimiser moves the atoms and the cell, with the stress corrected for the finite cutoff."}, "values": {"volume_Å3_per_atom": 8.63, "density_g_per_cm3": 8.21, "band_gap_eV": 0.0, "magnetic_order": "ferromagnetic", "net_spin_moment_μB_per_formula_unit": 10.91, "largest_atomic_spin_moment_μB": 1.71}, "structure": {"cell": {"a": 4.435, "b": 6.741, "c": 11.549}, "sites": [["Fe", "4c", 0.0765, 0.25, 0.1273], ["Fe", "4c", 0.2715, 0.25, 0.9121], ["Fe", "4c", 0.2914, 0.25, 0.6998], ["Fe", "8d", 0.0596, 0.0638, 0.3087], ["Fe", "8d", 0.2494, 0.5654, 0.0159], ["C", "4c", 0.4688, 0.25, 0.0612], ["C", "8d", 0.0408, 0.0275, 0.8527]], "relaxed_in": "AM05", "starting_structure": "a calculated one from the Materials Project", "before_relaxation": {"space_group": "Pnma", "cell": {"a": 4.517, "b": 6.857, "c": 11.762}, "sites": [["Fe", "4c", 0.077, 0.25, 0.1279], ["Fe", "4c", 0.2754, 0.25, 0.9123], ["Fe", "4c", 0.3022, 0.25, 0.6994], ["Fe", "8d", 0.058, 0.0637, 0.309], ["Fe", "8d", 0.2476, 0.5663, 0.0162], ["C", "4c", 0.4674, 0.25, 0.0613], ["C", "8d", 0.0436, 0.0261, 0.8521]]}}, "notes_on_the_results": {"notes": ["Relaxed Fe₇C₃: space group Pnma, 40 atoms in the primitive cell, 8.63 Å³ per atom, 8.21 g/cm³", "Neighbours: Fe1 has 3 C (1 at 1.90 and 2 at 1.96 Å) and 11 Fe at 2.44 to 2.72 Å. Fe2 has 3 C (1 at 1.93 and 2 at 1.94 Å) and 12 Fe at 2.44 to 2.75 Å. Fe3 has 4 C (2 at 1.96 and 2 at 2.57 Å, the nearest two 100° apart) and 11 Fe at 2.45 to 2.64 Å. Fe4 has 3 C (1 at 1.94, 1 at 2.00 and 1 at 2.01 Å) and 11 Fe at 2.44 to 2.72 Å. Fe5 has 4 C at 1.98 to 2.40 Å and 11 Fe at 2.41 to 2.75 Å. C1 has 8 Fe (6 at 1.90 to 2.00 and 2 at 2.40 Å). C2 has 8 Fe (7 at 1.94 to 2.19 and 1 at 2.57 Å).", "Elemental C couldn't be calculated in AM05, so there is no formation energy.", "Magnetism: undecided, since a search that included doubled cells couldn't be completed, and an order in one may lie lower. The results here are for the lowest order that was found without doubling the cell, which is ferromagnetic, with a net moment of 10.91 μB per formula unit (μ₀M = 1.473 T). The moments within atomic spheres, whose radii are about 0.4 of each atom's shortest bond and so grow with it, are Fe1 1.34, Fe2 1.37, Fe3 1.46, Fe4 1.51, Fe5 1.71, C1 −0.08, C2 −0.09 μB.", "This is the lowest state found from 36 collinear starts (two more did not converge). On the structure relaxed from parallel spins, rougher runs with fewer k-points give the states these energies in meV per Fe, by the share of pairs that are opposed: parallel, 0; none of Fe5–Fe5 at 2.41 Å, all of Fe1–Fe4 at 2.44 Å, none of Fe2–Fe5 at 2.44 Å and all of Fe2–Fe3 at 2.45 Å, +31; all of Fe5–Fe5 at 2.41 Å, none of Fe1–Fe4 at 2.44 Å, all of Fe2–Fe5 at 2.44 Å and none of Fe2–Fe3 at 2.45 Å, +40. With each relaxed and with the full k-points, the best other state lies 28 meV per Fe higher. The list leaves out further states, from +48 up.", "Band gap (AM05): none, so it is a metal. The density of states at the Fermi level, averaged over about 0.1 eV, is 0.86 per eV per atom. Its spin polarisation is 29%, in favour of the minority spin."]}, "run_times": {"this_calculation": ["The learned potential PET-OMat, first guess at the structure, which DFT may not use (40 atoms): 9 s on 4 vCPUs (AMD EPYC).", "VASP, AM05 single point, 41 runs (40 atoms): from 10 min (72 k-points, light settings) to 5.8 h (72 k-points, spin-polarised, light settings) on 32 vCPUs, summing to 41 h.", "The learned potential PET-OMat, finite-difference Hessian to precondition DFT's relaxation, 4 runs (40 atoms): 12 to 14 s each on 4 vCPUs, summing to 50 s.", "VASP, AM05 relaxation, 4 runs (40 atoms, 60 k-points, spin-polarised): from 67 min to 2.7 h (both of those: 5 steps) on 32 vCPUs, summing to 6.7 h.", "VASP, AM05 single point, unfinished, 2 runs (80 atoms, spin-polarised, light settings): 10 h (36 k-points) and 10 h (40 k-points) on 32 vCPUs (AMD EPYC).", "VASP, AM05 single point with band energies (40 atoms, 140 k-points, bands at 90 k-points, spin-polarised): 2.0 h on 32 vCPUs (AMD EPYC).", "Together these used 2228 vCPU-hours."]}}